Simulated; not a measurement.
{"material": "RhTe", "space_group": "P6_3/mmc (194)", "method": "Plane-wave PAW DFT in our DFT code, on a perfect, fully ordered crystal, which may really be disordered, or stable only at another pressure or temperature. The main method, r²SCAN, relaxed it at 0 K within its space group, and searched its primitive cell for a lower electronic or magnetic state. Its Fermi surface is in r²SCAN, PBEsol, LAK (the meta-GGA of Lebeda, Aschebrock and Kümmel), HSE06 and r²SCAN with spin–orbit coupling, all from that structure and any moments, with no further search. Spin–orbit coupling is left out unless it's named. The interpolated bands were cut into sheets at a row of energies, for a thermal mean at 295 K, and Chambers's formula was summed over the electrons' semiclassical orbits on them, without magnetic breakdown. Except in any section on phonons, the scattering isn't calculated. Every state is assumed to have either the same mean free path λ or the same relaxation time, whose size then cancels from the weak-field Hall coefficient. In r²SCAN, PBEsol, LAK, HSE06 and r²SCAN with spin–orbit coupling the sheets are the program's coarser ones, since the run with the usual ones failed. The Hall tensors for assumed scattering in r²SCAN, PBEsol, LAK, HSE06 and r²SCAN with spin–orbit coupling, at 295 K, and any bands' parts of them, come instead from further runs, in which our own code summed the weak-field limit of Chambers's formula over the sheets' triangles, with no orbits. Those sheets were cut at the usual accuracy.", "definitions": "The Hall tensor R is that of E = (R B) × J, and is negative for electrons. Its mean is a third of its trace. The Hall density is 1/|eR|, from that mean, and counts the carriers only for a single round pocket. ρλ is the resistivity times an equal path, and its mean is that of the mean conductivity. The Hall mobility is the size of the mean R over the mean resistivity, so in an anisotropic metal it mixes directions. It's left out where the anisotropy is extreme, or puts it above the mobility for every choice of axes. The ballistic conductance is per area of the named plane. x lies along a, y in the plane of a and b, and z at right angles to both.", "tests": "Our tests, as shares of a Hall tensor's largest component (or of 0.5e-10 m³/C, if that is more), for assumed scattering: in the main method, finer meshes and sheets moved about 4,000 metals' tensors at 0 K by a median 0.3%, about one in 100 by over 10%, and the worst by 56%. Our own sum over the triangles stands in for the orbits where the usual sheets failed, where ρλ differs over tenfold between directions, or where the tensors at 0 and 295 K lie very far apart. In PBEsol, VASP with BoltzTraP2 repeated 131 cells of up to 8 atoms within a median 2.5% for equal paths and 5% for equal times, though a tenth were over about 20% off, and the worst 73%. The finer settings moved the mean transverse magnetoresistance at 100 T nm by a median 0.3% of itself and up to 20%, where it's over 0.001%. HSE06's k-mesh is twice as coarse as the others', and neither it nor the phonons' meshes were tested.", "lab_check": "Our Hall coefficients missed their lab check, which was fixed beforehand for equal paths. In 15 nonmagnetic compounds at room temperature, two of them silicides and none an aluminide, the main method's differed from the measured ones by a median 59%, with one sign wrong, and 5 of 14 elements' signs were wrong too. For equal times the compounds' differed by 57%, with no sign wrong. With the phonons' own scattering they differed by 39%, with no sign wrong, in the 14 that gave a value. Most of the measurements are of films or were read off figures, and three doubtful ones were left out. Other studies of three of our worst misses, which we looked for only afterwards, differ from those used by up to tenfold and lie nearer to ours, so these figures may overstate our errors up to twofold.", "series": ["The Rh–Te system: Hall coefficients", "Crystals in P6_3/mmc with 2 Te and 2 X in the primitive cell: Hall coefficients", "Crystals in P6_3/mmc with 2 Rh and 2 X in the primitive cell: Hall coefficients"], "doubts": ["Some of these results are doubtful; see the notes after them."], "with_the_phonons'_scattering": {"method": "The linearised Boltzmann equation was solved at 295 K, at each functional's own 0 K lattice and without spin–orbit coupling, with harmonic phonons and their couplings from density-functional perturbation theory. It leaves out thermal expansion, anharmonicity, defects and all other scattering. The mean free path is ρλ over the resistivity, averaged over three axes.", "by_method": {"r²SCAN": {"Hall_coefficient_1e-10_m3_C": {"field along a": 0.706, "field along c": -1.32, "mean": 0.03}, "resistivity_uohm_cm": {"along a": 26.8, "along c": 21.4, "mean": 24.7}, "mean_free_path_nm": 4.28, "cell_lengths_A": [4.022, 4.022, 5.708]}, "PBEsol": {"Hall_coefficient_1e-10_m3_C": {"field along a": 0.585, "field along c": -0.58, "mean": 0.197}, "resistivity_uohm_cm": {"along a": 21.9, "along c": 19.5, "mean": 21.0}, "mean_free_path_nm": 4.74, "Hall_mobility_cm2_V_s": 0.94, "cell_lengths_A": [4.009, 4.009, 5.602]}, "RPBE": {"Hall_coefficient_1e-10_m3_C": {"field along a": 0.403, "field along c": -0.953, "mean": -0.049}, "resistivity_uohm_cm": {"along a": 26.5, "along c": 23.5, "mean": 25.4}, "mean_free_path_nm": 4.0, "cell_lengths_A": [4.089, 4.089, 5.74]}}, "the_resistivity's_lab_check": "This method missed its lab check. At room temperature the main method differed from the measured phonon-limited resistivities of 10 compounds by a factor of 1.6 on average (7 too low). Studies of one compound can differ by 70%. It differed from 16 less certain values, most of which include defects' resistance, by a factor of 1.9 on average (15 too low)."}, "Hall_coefficient_at_295_K_for_assumed_scattering_1e-10_m3_C": {"r²SCAN": {"equal_mean_free_paths": {"field along a": -0.493, "field along c": -0.693, "mean": -0.559}, "equal_relaxation_times": {"field along a": 0.763, "field along c": -1.44, "mean": 0.027}}, "PBEsol": {"equal_mean_free_paths": {"field along a": -0.151, "field along c": -0.911, "mean": -0.405}, "equal_relaxation_times": {"field along a": 0.647, "field along c": -1.09, "mean": 0.067}}, "LAK": {"equal_mean_free_paths": {"field along a": -0.419, "field along c": -1.07, "mean": -0.638}, "equal_relaxation_times": {"field along a": 0.932, "field along c": -1.95, "mean": -0.029}}, "HSE06": {"equal_mean_free_paths": {"field along a": 0.9, "field along c": -1.69, "mean": 0.038}, "equal_relaxation_times": {"field along a": 1.37, "field along c": -2.3, "mean": 0.147}}, "r²SCAN with spin–orbit coupling": {"equal_mean_free_paths": {"field along a": 0.024, "field along c": -0.495, "mean": -0.149}, "equal_relaxation_times": {"field along a": 1.01, "field along c": -1.42, "mean": 0.199}}}, "its_mean_for_equal_paths": {"sign": "It's within 0.05e-10 m³/C of zero in at least one method, so its sign is unsure.", "range_across_methods_1e-10_m3_C": 0.676, "as_percent_of_their_mean_size": 190.0, "equal_times_give_the_opposite_sign_in": ["PBEsol", "r²SCAN with spin–orbit coupling"]}, "by_band_in_r²SCAN_for_equal_paths": {"about": "The bands near the Fermi level, upwards in energy, but for those with next to no part. Two that a screw axis sticks together on a face of the zone count as one.", "bands": [{"percent_of_the_conductivity": 0.2, "part_of_the_mean_Hall_coefficient_1e-10_m3_C": 0.099}, {"percent_of_the_conductivity": 99.8, "part_of_the_mean_Hall_coefficient_1e-10_m3_C": -0.659}]}, "magnetoresistance": {"about": "The rise of the resistivity in a field, in % and to no finer than 0.001, for equal paths. It depends only on the field times the path. A mean is over fields and currents along x, y and z. These values have no lab check.", "transverse_mean": {"r²SCAN": {"100 T nm": 1.6, "1000 T nm": 33.0}, "PBEsol": {"100 T nm": 1.7, "1000 T nm": 31.0}, "LAK": {"100 T nm": 1.5, "1000 T nm": 35.0}, "HSE06": {"100 T nm": 1.5, "1000 T nm": 36.0}, "r²SCAN with spin–orbit coupling": {"100 T nm": 1.6, "1000 T nm": 40.0}}, "longitudinal_mean": {"r²SCAN": {"100 T nm": 0.65, "1000 T nm": 12.0}, "PBEsol": {"100 T nm": 0.61, "1000 T nm": 11.0}, "LAK": {"100 T nm": 0.66, "1000 T nm": 13.0}, "HSE06": {"100 T nm": 0.66, "1000 T nm": 15.0}, "r²SCAN with spin–orbit coupling": {"100 T nm": 0.48, "1000 T nm": 10.0}}, "in_r²SCAN_at_100_T_nm": {"field along x": {"current along x": 0.75, "current along y": 1.4, "current along z": 2.3}, "field along y": {"current along x": 1.4, "current along y": 0.75, "current along z": 2.3}, "field along z": {"current along x": 0.98, "current along y": 0.98, "current along z": 0.46}}}, "Fermi_surface": {"r²SCAN": {"rho_lambda_1e-16_ohm_m2": {"along a": 12.3, "along c": 7.85, "mean": 10.3}, "mean_speed_1e5_m_s": 6.9, "ballistic_conductance_1e15_S_m2": {"(0001)": 0.903, "(10-10)": 0.654, "(11-20)": 0.669, "(10-11)": 0.708}}, "PBEsol": {"rho_lambda_1e-16_ohm_m2": {"along a": 11.6, "along c": 7.74, "mean": 9.94}, "mean_speed_1e5_m_s": 6.77, "ballistic_conductance_1e15_S_m2": {"(0001)": 0.927, "(10-10)": 0.688, "(11-20)": 0.703, "(10-11)": 0.738}}, "LAK": {"rho_lambda_1e-16_ohm_m2": {"along a": 12.9, "along c": 7.75, "mean": 10.6}, "mean_speed_1e5_m_s": 6.79, "ballistic_conductance_1e15_S_m2": {"(0001)": 0.904, "(10-10)": 0.628, "(11-20)": 0.643, "(10-11)": 0.691}}, "HSE06": {"rho_lambda_1e-16_ohm_m2": {"along a": 14.8, "along c": 7.6, "mean": 11.2}, "mean_speed_1e5_m_s": 7.96, "ballistic_conductance_1e15_S_m2": {"(0001)": 0.895, "(10-10)": 0.561, "(11-20)": 0.578, "(10-11)": 0.648}}, "r²SCAN with spin–orbit coupling": {"rho_lambda_1e-16_ohm_m2": {"along a": 12.6, "along c": 8.65, "mean": 11.0}, "mean_speed_1e5_m_s": 6.38, "ballistic_conductance_1e15_S_m2": {"(0001)": 0.833, "(10-10)": 0.627, "(11-20)": 0.641, "(10-11)": 0.672}}}, "at_0_K": {"Hall_coefficient_1e-10_m3_C": {"r²SCAN": {"equal_mean_free_paths": {"field along a": -1.0, "field along c": -0.526, "mean": -0.843}, "equal_relaxation_times": {"field along a": 0.712, "field along c": -1.38, "mean": 0.015}}}, "largest_change_of_a_component_with_finer_meshes_and_sheets_in_r²SCAN": {"equal_mean_free_paths": {"1e-10_m3_C": 0.004, "percent_of_the_largest_component": 0.4}, "equal_relaxation_times": {"1e-10_m3_C": 0.001, "percent_of_the_largest_component": 0.1}}}, "copper_calculated_likewise": {"Hall_coefficient_at_295_K_1e-10_m3_C": {"with_the_phonons'_scattering": {"r²SCAN": -0.399, "PBEsol": -0.389, "RPBE": -0.477}, "equal_mean_free_paths": {"r²SCAN": -0.357, "PBEsol": -0.358, "LAK": -0.35, "HSE06": -0.375}, "equal_relaxation_times": {"r²SCAN": -0.452, "PBEsol": -0.453, "LAK": -0.444, "HSE06": -0.472}}, "transverse_magnetoresistance_at_100_T_nm_percent": {"r²SCAN": 0.027, "PBEsol": 0.027, "LAK": 0.027, "HSE06": 0.028}}, "structure_in_r²SCAN": {"conventional_cell": {"lengths_A": [4.0216, 4.0216, 5.7077], "angles_deg": [90.0, 90.0, 120.0]}, "primitive_vectors_A": [[4.0216, 0.0, 0.0], [-2.0108, 3.4828, 0.0], [0.0, 0.0, 5.7077]], "fractional_sites": [["Rh", 0.0, 0.0, 0.0], ["Rh", 0.0, 0.0, 0.5], ["Te", 0.3333, 0.6667, 0.25], ["Te", 0.6667, 0.3333, 0.75]]}, "notes_on_the_results": {"doubts": ["In HSE06 the program warned of a possible lower state, with a gap or unpaired spins, though true metals can get that warning too. None was searched for.", "The mean Hall coefficient's sign depends on the scattering: r²SCAN's for equal paths is the opposite of that for the phonons' own scattering in PBEsol, and so may be wrong."]}, "run_times": ["r²SCAN relaxation of the crystal, with a search for lower electronic states, in our DFT code (4 atoms): 59 s on 32 vCPUs (AMD EPYC 9755).", "r²SCAN Fermi sheets at 295 K, with their orbits in a magnetic field, in our DFT code, in which at least one calculation stopped for want of memory: 15 s on 16 vCPUs (AMD EPYC).", "r²SCAN Fermi sheets at 295 K, with their orbits in a magnetic field, in our DFT code (4 atoms): 225 s on 16 vCPUs (AMD EPYC).", "r²SCAN Fermi sheets at 0 K, with their orbits in a magnetic field, in our DFT code, 2 runs (4 atoms): 40 to 137 s each on 16 vCPUs (Intel Xeon).", "PBEsol Fermi sheets at 295 K, with their orbits in a magnetic field, in our DFT code, in which at least one calculation stopped for want of memory, 2 runs: 16 to 23 s each on 16 vCPUs (AMD EPYC, Intel Xeon).", "PBEsol Fermi sheets at 295 K, with their orbits in a magnetic field, in our DFT code (4 atoms): 317 s on 32 vCPUs (AMD EPYC).", "LAK Fermi sheets at 295 K, with their orbits in a magnetic field, in our DFT code, in which at least one calculation stopped for want of memory: 53 s on 16 vCPUs (Intel Xeon).", "LAK Fermi sheets at 295 K, with their orbits in a magnetic field, in our DFT code (4 atoms): 639 s on 16 vCPUs (Intel Xeon).", "HSE06 Fermi sheets at 295 K, with their orbits in a magnetic field, in our DFT code, in which at least one calculation stopped for want of memory: 58 s on 16 vCPUs (Intel Xeon).", "HSE06 Fermi sheets at 295 K, with their orbits in a magnetic field, in our DFT code (4 atoms): 188 s on 16 vCPUs (AMD EPYC).", "r²SCAN with spin–orbit coupling Fermi sheets at 295 K, with their orbits in a magnetic field, in our DFT code, in which at least one calculation stopped for want of memory: 168 s on 16 vCPUs (AMD EPYC).", "r²SCAN with spin–orbit coupling Fermi sheets at 295 K, with their orbits in a magnetic field, in our DFT code (4 atoms): 41 s on 16 vCPUs (AMD EPYC).", "r²SCAN phonons and their Hall coefficient, in our DFT code (4 atoms): 1,205 s on 32 vCPUs (Intel Xeon).", "PBEsol relaxation of the crystal, with a search for lower electronic states, in our DFT code (4 atoms): 25 s on 32 vCPUs (AMD EPYC).", "PBEsol phonons and their Hall coefficient, in our DFT code (4 atoms): 358 s on 32 vCPUs (AMD EPYC).", "RPBE relaxation of the crystal, with a search for lower electronic states, in our DFT code (4 atoms): 46 s on 32 vCPUs (Intel Xeon).", "RPBE phonons and their Hall coefficient, in our DFT code (4 atoms): 1,117 s on 32 vCPUs (Intel Xeon).", "r²SCAN Fermi sheets at 295 K, for the sum over their triangles, in our DFT code (4 atoms): 1,542 s on 16 vCPUs (Intel Xeon).", "PBEsol Fermi sheets at 295 K, for the sum over their triangles, in our DFT code (4 atoms): 637 s on 16 vCPUs (Intel Xeon).", "LAK Fermi sheets at 295 K, for the sum over their triangles, in our DFT code (4 atoms): 282 s on 16 vCPUs (AMD EPYC).", "HSE06 Fermi sheets at 295 K, for the sum over their triangles, in our DFT code (4 atoms): 414 s on 16 vCPUs (Intel Xeon 6975P-C).", "r²SCAN with spin–orbit coupling Fermi sheets at 295 K, for the sum over their triangles, in our DFT code (4 atoms): 461 s on 16 vCPUs (AMD EPYC 9755)."]}